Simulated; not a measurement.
{"formula": "BN", "space_group": "F-43m", "property": "infrared spectrum", "method": {"name": "r²SCAN, from the harmonic vibrations at Γ and the Born charges", "program": "dft", "known_error": "In our tests of r²SCAN on 200 measured infrared and Raman lines of 41 crystals, half of the frequencies were within 1.6% and nine in ten within 7%, soft ones worst, but no intensity was compared with a measurement."}, "notes": ["By symmetry, the optical modes are T2, seen in both Raman and infrared spectra.", "The lines are at their harmonic, transverse frequencies. Stability away from Γ wasn't calculated. Intensities are areas, averaged over directions and for a mole of the formula as it's written. A relative one has the largest as 100. Only the main shares of the kinetic energy are given.", "The remaining notes are on the crystal's structure and ground state.", "The measured crystal that matches it was made under high pressure, and may be only metastable at normal pressure.", "A real form can lie above another if it is made at high pressure or temperature. DFT can also misrank two forms, as r²SCAN puts rutile above anatase, and hcp Co above bcc.", "The gap in r²SCAN is typically 20 to 30% too narrow, by our tests."], "structure": {"cell": {"a": 3.61}, "sites": [["B", "4a", 0, 0, 0], ["N", "4c", 0.25, 0.25, 0.25]], "relaxed_in": "r²SCAN", "starting_structure": "a measured one from the Crystallography Open Database"}, "values": {"infrared_active_lines": 1, "strongest_line_cm-1": 1044, "its_intensity_km_per_mol": 1884, "total_intensity_km_per_mol": 1884, "highest_polar_longitudinal_frequency_cm-1": 1302, "lines": [{"frequency_cm-1": 1044, "symmetry": "T2", "relative_intensity": 100, "raman_active": true, "kinetic_energy": "B 56%, N 44%"}]}, "measured": ["The measured highest Raman-active phonon that isn't an LO mode is 1056 cm⁻¹, by Raman scattering, on a grain of about 200 μm (Chatzakis et al., arXiv:1812.11146, 2018).", "A measured frequency includes anharmonicity, which a harmonic one leaves out, and a mode that the measurement doesn't see can lie higher.", "Measured: zone-centre LO phonon 1305 cm⁻¹ (cubic, zinc blende, 298 K, Raman scattering).", "Measured: zone-centre LO phonon 1305 cm⁻¹ (cubic, polycrystal, Raman scattering)."], "ground_state": {"method": "r²SCAN", "program": "dft", "energy_above_hull_meV_per_atom": 59, "magnetic_order": "none"}, "notes_on_the_results": {"notes": ["The measured lines, matched by symmetry and order, are as quoted by Cai et al. (arXiv:1108.0154).", "The Born charges, as means over directions and each element's atoms, are 1.98 for B and −1.98 for N. A flat surface's strongest phonon polariton, at which the permittivity is −1, lies at 1258 cm⁻¹.", "The remaining notes are on the crystal's structure and ground state.", "The crystal lies 59 meV per atom above another structure of this formula, a measured one (COD 9008997) in space group P6_3/mmc, whose strongest bonds, judged by their lengths, form layers."]}, "run_times": {"this_property": ["r²SCAN DFPT Γ-point phonons, permittivity and Born charges with their ground state (2 atoms, 9×9×9 k-mesh, 10×10×10 k-mesh for the field's response in a reduced basis): 21 s on 4 vCPUs (Intel Xeon)."]}}